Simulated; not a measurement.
{"step": "CH3NH* → CH2NH* + H*", "face": "Rh(111)", "about": "Part of a network of reactions for the thermal atomic layer deposition of Rh on itself. The slab was cut from the crystal at rev-vdW-DF2's lattice (a = 3.811 Å), and is 6.6 Å thick, with its lowest 50% of atoms held. In rev-vdW-DF2's tests of this slab with Cl, CO and an adatom, a finer k-mesh than the energies' moved an energy of adsorption by up to 0.01 eV (0.6%), a wider cell (where the site was the same) by 0.04 eV (2.1%), and more held layers by 0.06 eV (3.0%), where the percentages are of those energies' mean size. The clean slab has no moment in rev-vdW-DF2, but r²SCAN+rVV10 has a magnetic state that is 3 meV an atom lower, which isn't used.", "method": "Plane-wave PAW DFT in our DFT code. rev-vdW-DF2 made the structures and vibrations, from starts that learned potentials proposed, and r²SCAN+rVV10, optB88-vdW and RPBE are single points on those structures. optB88-vdW is close kin to rev-vdW-DF2, so their agreement shows little, and RPBE has no dispersion, so it binds large fragments too weakly. A star marks what is adsorbed. Each fragment is alone in its cell on a clean face, where a film that grows is crowded and rough. Energies are electronic, with no zero-point energy unless they say so. The slab is Rh64, with its lowest 32 atoms held, in a cell of 1.01 nm² by 22.5 Å, with a dipole correction. Its k-mesh is 2×2 shifted for structures and 3×3 shifted for energies, which are extrapolated from a Gaussian smearing of 0.2 eV. Each energy had a search for lower electronic states. rev-vdW-DF2's also tested for a magnet, and the other methods have spin only where it found one. Wavenumbers are with the slab held still, so by the reduced mass the stretch of a bond to one of its atoms is too low, by up to about half where that atom is much the lighter. Reactants and products are each at their lowest found, and apart, from runs that aren't among those timed here. Atoms count as bonded within 1.22 times the sum of their covalent radii plus 0.1 Å, and hollows of different stacking aren't told apart.", "search": "The learned potential PET-MAD began 18 scans and 40 guesses with the bonds half made, and refined the lowest, which it also tried at 24 other places. Another learned potential climbed from 32 copies of the lowest tops. DFT tried 1 of the lowest paths, and a lower one may exist. Moves between sites and conformers are taken to be faster than the step. One calculator jumped between all these structures, which is the likely cause of any warning on its trajectory's energy.", "known_errors": ["Against 15 barriers of small molecules on Ru, Rh, Ir and NiAl, derived from measurements (three are those of functionals that match molecular beams, one of them RPBE), the mean absolute error was 0.41 eV (46% of the mean size) in rev-vdW-DF2, 0.50 (55%) in r²SCAN+rVV10, 0.35 (39%) in optB88-vdW and 0.16 (18%) in RPBE. On average rev-vdW-DF2 put the 7 from the gas 0.56 eV (77%) too low, the 5 splittings on the surface 0.29 eV (31%) too low and the 3 recombinations 0.28 eV (22%) too high. In rev-vdW-DF2, 29 differences between them of over 0.2 eV (0.87 on average) were 58% off, and 86% had the right sign. So rev-vdW-DF2 missed our pass mark (0.2 eV and 25%, with differences under 50% off and 85% right in sign). RPBE met it. Trends between faces are barely tested. No measured case had a halogen, a precursor or a large ligand, or was on Mo or a silicide.", "A random 162 steps were searched again on PET-MAD alone, about three times as hard and from another seed. In rev-vdW-DF2 its top was over 0.1 eV lower (about 14% of a typical barrier) in 24, and that much higher in 11. Only 10 of the lower ones were converged saddles that lead to the products, and those were at most 0.5 eV lower.", "As a test of the program alone, VASP made r²SCAN+rVV10 single points on the same structures for 1099 steps of smaller fragments without spin. Its barriers differed from our DFT code's by a mean 0.004 eV (0.6% of their mean size), and by at most 0.03."], "outcome": "The top is a saddle that was converged on DFT's forces, with a negative curvature along its mode. DFT relaxations from its two sides gave the structures before and after it. Those could stop at 0.05 eV/Å, so either may be a shelf and no true minimum.", "top_above_the_reactants_eV": {"rev-vdW-DF2": 0.58, "r²SCAN+rVV10": 0.55, "optB88-vdW": 0.68, "RPBE": 0.74, "range": "0.19 eV, 30% of their mean size (0.13 eV without RPBE)"}, "reaction_energy_eV": {"rev-vdW-DF2": -0.16, "r²SCAN+rVV10": -0.22, "optB88-vdW": -0.06, "RPBE": 0.04, "range": "0.26 eV, 217% of their mean size (0.16 eV without RPBE)", "signs": "differ, but only by RPBE's"}, "rates": {"about": "By transition-state theory, at kT/h over the highest in free energy of the top and the two sides, with no tunnelling, diffusion or count of equivalent paths. Where two fragments meet, a constant is per site, and is to be multiplied by both coverages. The adsorbate's atoms vibrate harmonically on a rigid slab, with imaginary modes and those under 50 cm⁻¹ raised to that, which understates the entropy of what is loosely bound.", "°C": [200, 300, 400], "forward": {"rev-vdW-DF2_zero_point_change_to_the_top_eV": -0.15, "rev-vdW-DF2_prefactor_over_the_top_at_300_°C_per_s": "2.8e+12", "log10_rate_constant_per_s": {"rev-vdW-DF2": [7.9, 8.7, 9.3], "r²SCAN+rVV10": [8.1, 8.9, 9.5], "optB88-vdW": [6.8, 7.8, 8.5], "RPBE": [6.1, 7.3, 8.1], "range": [2.0, 1.6, 1.4], "range_without_RPBE": [1.3, 1.1, 1.0]}}, "backward": {"rev-vdW-DF2_zero_point_change_to_the_top_eV": 0.0, "rev-vdW-DF2_prefactor_over_the_top_at_300_°C_per_s": "1.6e+13", "log10_rate_constant_per_s": {"rev-vdW-DF2": [5.3, 6.7, 7.7], "r²SCAN+rVV10": [4.8, 6.3, 7.4], "optB88-vdW": [5.2, 6.6, 7.7], "RPBE": [5.6, 7.0, 8.0], "range": [0.8, 0.7, 0.6], "range_without_RPBE": [0.5, 0.4, 0.3]}}}, "in_rev-vdW-DF2": {"apart": {"CH3NH*": "N to 2 Rh", "CH2NH*": "C to 1 Rh; N to 2 Rh", "H*": "H to 3 Rh"}, "along_the_path": {"before": {"eV_against_the_top_on_the_structures_mesh": -0.56, "parting_C1–H4_Å": 1.11, "bonded": "N to 2 Rh"}, "top": {"eV_against_the_top_on_the_structures_mesh": 0.0, "parting_C1–H4_Å": 1.5, "bonded": "C to 1 Rh; H to 1 Rh; N to 2 Rh"}, "after": {"eV_against_the_top_on_the_structures_mesh": -0.72, "parting_C1–H4_Å": 2.63, "bonded": "C to 1 Rh; H to 3 Rh; N to 2 Rh"}}, "at_the_top": {"bonds_to_the_slab_Å": {"C1–Rh(s)": [2.2], "H4–Rh(s)": [1.61], "N5–Rh(s)": [2.06, 2.07]}, "own_bonds_Å": {"C1–H2": 1.1, "C1–H3": 1.1, "C1–N5": 1.45, "N5–H6": 1.03}, "bader_charge_e": -0.2, "bader_charges_e": {"C1": 0.22, "H2": 0.04, "H3": 0.05, "H4": 0.04, "N5": -0.94, "H6": 0.38}, "work_function_eV": {"clean": 5.43, "with_it": 4.66}, "d_band_centre_of_the_bonded_atoms_when_clean_eV": -1.77, "largest_move_of_a_slab_atom_Å": 0.13, "wavenumbers_cm-1": "833i 181 222 237 350 448 563 632 792 997 1106 1134 1225 1407 1928 2912 2986 3325", "structure_Å": "C1 0.00 0.00 2.16; H2 -0.79 0.13 2.92; H3 0.97 0.33 2.56; H4 -0.70 1.17 1.52; N5 0.01 -1.35 1.65; H6 -0.04 -2.08 2.37; Rh(s) 0.01 0.82 0.12; Rh(s) -1.33 -1.57 0.09; Rh(s) 1.34 -1.57 0.09"}}, "run_times": ["a search for a fragment's poses with the learned potential PET-MAD (70 atoms): 172 s on 16 vCPUs (AMD EPYC).", "a search for a step's saddles with the learned potential PET-MAD (70 atoms): 498 s on 16 vCPUs (Intel Xeon).", "rev-vdW-DF2 search for a saddle and its ends in our DFT code, with the learned potential PET-MAD choosing the steps (70 atoms): 514 s on 16 vCPUs (AMD EPYC).", "rev-vdW-DF2 relaxation of a slab in our DFT code (64 atoms): 27 s on 16 vCPUs (AMD EPYC).", "rev-vdW-DF2 single point on a slab in our DFT code, with a search for lower electronic states, 3 runs (64 to 70 atoms): 21 to 406 s each on 16 vCPUs (AMD EPYC).", "r²SCAN+rVV10 single point on a slab in our DFT code, with a search for lower electronic states, 2 runs (64 to 70 atoms): 103 to 170 s each on 16 vCPUs (AMD EPYC).", "optB88-vdW single point on a slab in our DFT code, with a search for lower electronic states, 2 runs (64 to 70 atoms): 43 to 73 s each on 16 vCPUs (AMD EPYC).", "RPBE single point on a slab in our DFT code, with a search for lower electronic states, 2 runs (64 to 70 atoms): 26 to 59 s each on 16 vCPUs (AMD EPYC).", "searches for saddles and their ends with a learned potential, and not DFT (70 atoms): 17 s on one shared H100.", "rev-vdW-DF2 force constants of an adsorbate by finite differences in our DFT code (70 atoms): 697 s on 16 vCPUs (AMD EPYC)."]}